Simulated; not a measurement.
{"material": "amorphous Sn₅₂Zn₃₉Ga₉ oxide", "family": "amorphous oxide semiconductors", "design": {"base": "Sn", "second": "Ga", "second_percent": 9, "third": "Zn", "third_percent": 39, "fourth": null, "fourth_percent": 0}, "nominal_atomic_percent": {"Ga": 3.51, "O": 61.01, "Sn": 20.27, "Zn": 15.2}, "method": "The learned potential PET-MAD-S 1.6 cooled 6 melts of about 100 atoms (starting temperature 3100 to 3500 K) at 69 to 77 K/ps, with its pressure corrected to DFT's, to 45% of their starting temperature, and then to 300 K in a few ps. r²SCAN+rVV10 then relaxed each glass's atoms and volume at 0 K. Springs kept the hot anions from pairing. So fast a quench leaves more disorder than a real glass has, and the composition may really crystallise or unmix. VASP then calculated the cells in r²SCAN+rVV10 at one k-point, without spin. A cell counts as relaxed if no force is over 0.15 eV/Å. A learned potential proposes how the ions follow a strain or a field, and directions in which it slides are pinned. That can leave one cell's modulus a fifth too high. The moduli are Voigt's averages, an upper bound. Neighbours are counted within 1.32 times the cation's usual distance to its three nearest anions, and their means are over the cations. The mean bond length averages each kind of bond's median. The formation energy is from the elements' crystals and molecules, whose runs had their own cutoff and k-meshes, with no correction. The electrons' responses are plain r²SCAN's. ε∞ is from our DFT code, by perturbation theory on a 3×3×3 mesh, with the cells as VASP had relaxed them. The ions' part of κ is VASP's, with Born charges from a finite field at one k-point. The spectrum is VASP's, of independent electrons on a 3×3×3 mesh, with the empty bands raised by HSE06's shift. Tauc's line is fitted where α is 30,000 to 200,000 per cm, and no gap is given where it ends well below the cells' lowest transitions. The index is at 633 nm, from our DFT code's ε∞, with that spectrum's dispersion.", "check_against_measurements": {"summary": "Against measurements on dense films and bulk glasses of oxides and oxynitrides, this method's mean error, and its root-mean-square error in a change, were: density 1% low and 5% (45 cases); Young's modulus 18% low and 21% (29 cases); index 1% high and 3% (34 cases); dielectric constant κ 3% low and 37% (76 cases); Tauc gap 13% low and 23% (31 cases, and 1 with no value). Over amorphous materials of all sorts, they were 1% high and 2% for 50 bond lengths, and 1% high and 13% for 53 coordination numbers. No formation energy or thermal conductivity was compared. Those cases had ε∞ from VASP's finite field at one k-point, so the index and κ with our DFT code's ε∞ haven't been compared with measurements.", "properties": {"density": {"bar": "met", "least_change_taken_as_resolved": "12%"}, "Young's modulus": {"bar": "missed, with an error in a change of 21% (23% among films), against a bar of 11% and 64% for predicting no change", "least_change_taken_as_resolved": "26%"}, "refractive index": {"bar": "missed, with an error in a change of 4.1% among films, against a bar of 3.5% and 19% for predicting no change", "least_change_taken_as_resolved": "7%"}, "dielectric constant κ": {"bar": "missed, with an error in a change of 37% (45% among films), against a bar of 15% and 90% for predicting no change", "least_change_taken_as_resolved": "57%"}, "mean bond length": {"bar": "missed, with an error in a change of 2.7% among films, against a bar of 2% and 22% for predicting no change", "least_change_taken_as_resolved": "4%"}, "mean coordination number": {"bar": "missed, with an error in a change of 13% (15% among films), against a bar of 10% and 69% for predicting no change", "least_change_taken_as_resolved": "17%"}}}, "density_g_per_cm3": {"mean": 6.235, "standard_error": 0.038, "cells": 6}, "youngs_modulus_gpa": {"mean": 117.451, "standard_error": 4.694, "cells": 6}, "refractive_index": {"mean": 2.109, "standard_error": 0.004, "cells": 4}, "static_dielectric_constant": {"mean": 14.685, "standard_error": 0.421, "cells": 4}, "mean_coordination": {"mean": 5.197, "standard_error": 0.013, "cells": 6}, "mean_bond_length_angstrom": {"mean": 2.034, "standard_error": 0.002, "cells": 6}, "formation_energy_ev_per_atom": {"mean": -1.73, "standard_error": 0.003, "cells": 6}, "reuss_lower_bound_on_youngs_modulus_gpa": 110.875, "neighbours": {"Ga": {"O": {"number": 4.409, "median_distance_angstrom": 1.883}}, "O": {"Ga": {"number": 0.265, "median_distance_angstrom": 1.883}, "Sn": {"number": 1.929, "median_distance_angstrom": 2.069}, "Zn": {"number": 1.128, "median_distance_angstrom": 2.007}}, "Sn": {"O": {"number": 5.835, "median_distance_angstrom": 2.069}}, "Zn": {"O": {"number": 4.538, "median_distance_angstrom": 2.007}}}, "notes_on_the_results": {"remarks": ["HSE06's highest filled and lowest empty levels at Γ, which may be a defect's, lie 2.41, 2.35, 2.35, 2.36 eV apart in the cells. It puts the six levels on each side of the gap 1.20 eV further apart, on average, than r²SCAN does.", "No Tauc gap is given, since the fitted line ends below the cells' lowest transitions.", "The cells' own indices are 2.105, 2.102, 2.109, 2.120, and those cells' mean density is 6.276 g/cm³."]}, "run_times": ["r²SCAN response to a field in our DFT code, 4 runs (100 atoms): 26 to 33 s each on one H100."]}